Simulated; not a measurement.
{"formula": "Ba6Ca2Ru3TaO18", "space_group": "Cm", "property": "effective masses", "method": {"name": "r²SCAN without spin–orbit coupling or phonons, as the bare bands' conductivity masses, averaged over each edge's carriers at 300 K", "program": "The DFT code and BoltzTraP2 26.3.1"}, "notes": ["A carrier's mass is the harmonic mean over directions.", "The distance to the next band is the least at one k-point, among the states within 0.1 eV of the edge.", "Spin–orbit coupling on its heavy atoms can change the masses markedly.", "The moments are held in their order, which a real crystal may have lost at 300 K. Another order, even of nearly the same energy, can halve or double a heavy mass.", "Values are capped at 50 mₑ. A heavier mass is only rough, and the interpolation's noise can make it far too light.", "The remaining notes are on the crystal's structure and ground state.", "The magnetic orders were compared without spin–orbit coupling, which is strong on Ru, and can change which is lowest.", "r²SCAN can choose the wrong magnetic order, or give one to a crystal that really has none."], "caution": "Some of these results are doubtful; see the notes after them.", "values": {"electron_mass_mₑ": 4.0, "electron_masses_by_direction_mₑ": {"along b": 1.4, "along a": "over 50", "normal to the ab plane": "over 50"}, "electron_density_of_states_mass_mₑ": 5.4, "effective_density_of_conduction_states_at_300_K_per_cm3": 3.1e+20, "distance_to_the_next_conduction_band_of_its_spin_eV": 0.02, "hole_mass_mₑ": 11, "hole_masses_by_direction_mₑ": {"along b": 3.6, "normal to the bc plane": "over 50", "along c": "over 50"}, "hole_density_of_states_mass_mₑ": 7.3, "effective_density_of_valence_states_at_300_K_per_cm3": 4.9e+20, "distance_to_the_next_valence_band_of_its_spin_eV": 0.06}, "structure": {"cell": {"a": 10.288, "b": 5.931, "c": 14.692, "beta": 91.18}, "sites": [["Ba", "2a", 0, 0, 0], ["Ba", "2a", 0.0059, 0, 0.6961], ["Ba", "2a", 0.3299, 0, 0.5013], ["Ba", "2a", 0.3372, 0, 0.1903], ["Ba", "2a", 0.6626, 0, 0.3378], ["Ba", "2a", 0.6723, 0, 0.8434], ["Ca", "2a", 0.6689, 0, 0.0904], ["Ca", "2a", 0.6687, 0, 0.5929], ["Ru", "2a", 0.0071, 0, 0.2463], ["Ru", "2a", 0.3301, 0, 0.9331], ["Ru", "2a", 0.3441, 0, 0.7501], ["Ta", "2a", 0.9926, 0, 0.4369], ["O", "2a", 0.1484, 0, 0.3483], ["O", "2a", 0.1878, 0, 0.8324], ["O", "2a", 0.4775, 0, 0.0105], ["O", "2a", 0.5065, 0, 0.6928], ["O", "2a", 0.8231, 0, 0.486], ["O", "2a", 0.861, 0, 0.1671], ["O", "4b", 0.0615, 0.2399, 0.5073], ["O", "4b", 0.0932, 0.2325, 0.1833], ["O", "4b", 0.2448, 0.2333, 0.9951], ["O", "4b", 0.2745, 0.2317, 0.6755], ["O", "4b", 0.4115, 0.2257, 0.8453], ["O", "4b", 0.4261, 0.2756, 0.3328]], "relaxed_in": "r²SCAN", "starting_structure": "a calculated one from the Materials Project"}, "ground_state": {"method": "r²SCAN", "program": "dft", "energy_above_hull_meV_per_atom": 10, "magnetic_order": "antiferromagnetic"}, "notes_on_the_results": {"notes": ["Electrons: 1.36 mₑ along b, 66 along a and 640 normal to the ab plane, with a harmonic mean of 3.99. Their density-of-states mass, with all bands and valleys, is 5.39 mₑ. At the edge's own wavevector, the next band of its spin lies 0.06 eV higher. Among the states within 0.1 eV of the edge, that vertical distance falls to about 0.02 eV.", "Holes: 3.62 mₑ along b, 450 normal to the bc plane and 2700 along c, with a harmonic mean of 10.8. Their density-of-states mass, with all bands and valleys, is 7.27 mₑ. At the edge's own wavevector, the next band of its spin lies 0.19 eV lower. Among the states within 0.1 eV of the edge, that vertical distance falls to about 0.06 eV.", "The gap of these bands, 1.28 eV, is well under HSE06's, 2.59, so their edges may be other states than the real ones, or have other shapes.", "The magnetic cell is twice as large as the crystal's primitive cell. That folds the bands, so the next band can be the same one, brought from another wavevector.", "The remaining notes are on the crystal's structure and ground state.", "The crystal's relaxation began in space group P3m1 with 30 atoms in the primitive cell, and didn't keep that symmetry.", "Without a U, the gap in r²SCAN of a compound with moments on an open d shell can be several times too narrow."], "on_the_method": {"known_error": "We have no test on magnets or on bands as narrow as its electrons' and holes', whose masses depend strongly on the functional, and whose real carriers often hop as small polarons."}}, "run_times": {"this_property": ["r²SCAN single point with band energies, 8 runs (60 atoms, 60 k-points, spin-polarised): from 6.1 min (bands at 1 k-point) to 26 min (bands at 160 k-points) on 16 vCPUs (AMD EPYC), summing to 2.4 h.", "BoltzTraP2, band interpolation and Boltzmann transport (60 atoms, 36 bands, 320 irreducible k-points): 6 s on 4 vCPUs (AMD EPYC).", "Together these used 39 vCPU-hours."]}}